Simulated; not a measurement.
{"formula": "Ag2HgGeTe2S2", "space_group": "C2", "property": "Seebeck coefficient against doping and temperature", "of": {"carriers": "holes"}, "method": {"name": "Boltzmann equation at a constant relaxation time, on HSE06's bands with spin–orbit coupling, as our own script fitted them to its levels and r²SCAN's", "program": "The DFT code and BoltzTraP2 26.3.1", "known_error": "In our tests on 16 doped crystals with gaps under 1 eV in r²SCAN, it missed 66 measured coefficients by 20 μV/K in the median, and nine in ten by under 70."}, "notes": ["BoltzTraP2 interpolated the bands from 364 k-points that symmetry leaves distinct, and misses further points near the edges by about 1 meV.", "Each mass is that of one parabolic band with as many holes and the same conductivity or Seebeck coefficient. Those are of the holes alone, and count the undoped crystal's own among them.", "The values without an axis are for grains of all orientations side by side. In so low a symmetry the axes are the conductivity's principal ones, which are found anew at each doping and temperature.", "While one sign of carrier conducts, the coefficient depends on how the relaxation time changes with energy, and not on its length. The second set of values has scattering in proportion to the density of states, which in doped crystals missed measurements by more, nearly always falling short, and sometimes had the wrong sign.", "Doping only moves the Fermi level in the static crystal's bands, which is crude at 10²¹ per cm³. Phonon drag and polarons are left out, and whether the crystal can be so doped or so heated isn't calculated.", "The remaining notes are on the crystal's structure and ground state.", "r²SCAN+rVV10 puts Cu's and Ag's filled d levels too high, so such a compound's gap is typically 0.6 to 1.1 eV too narrow, and can close.", "With spin–orbit coupling a gap in r²SCAN+rVV10 is usually too narrow, so it needn't be nearer the real one than the gap without."], "caution": "Some of these results are doubtful; see the notes after them.", "values": {"net_doping_per_cm3": [1e+18, 1e+19, 1e+20, 1e+21], "seebeck_coefficient_microvolt_per_K": {"300 K": [403, 220, 120, 67], "600 K": [582, 390, 230, 111], "900 K": [378, 482, 300, 140]}, "seebeck_coefficient_with_scattering_by_density_of_states_microvolt_per_K": {"300 K": [322, 134, 19, 22], "600 K": [435, 248, 85, 38], "900 K": [-374, 276, 155, 57]}, "seebeck_coefficient_by_axis_microvolt_per_K": {"best conducting": {"300 K": [390, 206, 114, 71], "600 K": [574, 382, 229, 113], "900 K": [403, 480, 300, 140]}, "second": {"300 K": [400, 217, 111, 60], "600 K": [568, 376, 215, 104], "900 K": [378, 468, 287, 135]}, "third": {"300 K": [457, 274, 146, 69], "600 K": [627, 432, 255, 115], "900 K": [339, 504, 318, 146]}}, "conductivity_over_relaxation_time_1e18_per_ohm_m_s": {"300 K": [0.059, 0.54, 3.8, 29], "600 K": [0.04, 0.39, 3.4, 27], "900 K": [0.043, 0.31, 3.0, 25]}, "conductivity_over_relaxation_time_by_axis_1e18_per_ohm_m_s": {"best conducting": {"300 K": [0.082, 0.74, 4.5, 36], "600 K": [0.05, 0.48, 4.2, 34], "900 K": [0.052, 0.39, 3.6, 31]}, "second": {"300 K": [0.07, 0.65, 4.4, 28], "600 K": [0.044, 0.43, 3.7, 26], "900 K": [0.045, 0.33, 3.1, 24]}, "third": {"300 K": [0.023, 0.24, 2.6, 23], "600 K": [0.024, 0.24, 2.5, 22], "900 K": [0.033, 0.23, 2.3, 20]}}, "undoped_seebeck_coefficient_microvolt_per_K": {"600 K": -423, "900 K": -300}, "undoped_seebeck_coefficient_with_scattering_by_density_of_states_microvolt_per_K": {"600 K": -634, "900 K": -420}, "undoped_seebeck_coefficient_by_axis_microvolt_per_K": {"best conducting": {"600 K": -388, "900 K": -277}, "second": {"600 K": -404, "900 K": -294}, "third": {"600 K": -496, "900 K": -335}}, "undoped_conductivity_over_relaxation_time_1e18_per_ohm_m_s": {"600 K": 0.0021, "900 K": 0.049}, "undoped_conductivity_over_relaxation_time_by_axis_1e18_per_ohm_m_s": {"best conducting": {"600 K": 0.0024, "900 K": 0.055}, "second": {"600 K": 0.0022, "900 K": 0.05}, "third": {"600 K": 0.0017, "900 K": 0.043}}, "undoped_carriers_of_each_sign_per_cm3": {"600 K": 9300000000000000.0, "900 K": 2.5e+17}, "fermi_level_below_the_valence_band_top_eV": {"300 K": [-0.06, 0.01, 0.11, 0.27], "600 K": [-0.2, -0.08, 0.06, 0.25], "900 K": [-0.37, -0.2, -0.01, 0.22]}, "conductivity_mass_in_electron_masses": {"300 K": [0.48, 0.52, 0.74, 0.96], "600 K": [0.71, 0.73, 0.82, 1.0], "900 K": [0.9, 0.9, 0.94, 1.1]}, "seebeck_mass_in_electron_masses": {"300 K": [0.5, 0.53, 0.97, 2.3], "600 K": [1.0, 1.0, 1.3, 2.0], "900 K": [1.4, 1.5, 1.6, 1.9]}, "highest_power_factor_over_relaxation_time_1e10_W_per_m_K2_s": {"300 K": 13, "600 K": 34, "900 K": 50}, "doping_at_that_power_factor_per_cm3": {"300 K": 9e+20, "600 K": 8e+20, "900 K": 8e+20}, "seebeck_coefficient_at_that_power_factor_microvolt_per_K": {"300 K": 70, "600 K": 121, "900 K": 153}, "with_a_coefficient_of_at_least_100_microvolt_per_K": {"highest_power_factor_over_relaxation_time_1e10_W_per_m_K2_s": {"300 K": 9.2}, "doping_at_that_power_factor_per_cm3": {"300 K": 3e+20}, "seebeck_coefficient_at_that_power_factor_microvolt_per_K": {"300 K": 100}}, "gap_of_these_bands_eV": 0.75}, "structure": {"cell": {"a": 13.286, "b": 5.929, "c": 5.912, "beta": 114.69}, "sites": [["Ag", "4c", 0.245, 0, 0.3191], ["Hg", "2a", 0, 0.4226, 0], ["Ge", "2b", 0, 0.9197, 0.5], ["Te", "4c", 0.139, 0.1829, 0.8427], ["S", "4c", 0.1063, 0.7268, 0.3582]], "relaxed_in": "r²SCAN+rVV10", "starting_structure": "a calculated one from the Open Quantum Materials Database"}, "ground_state": {"method": "r²SCAN+rVV10", "program": "dft", "energy_above_hull_meV_per_atom": 47, "magnetic_order": "none"}, "notes_on_the_results": {"notes": ["The bands are r²SCAN's, corrected by a fit to HSE06's own levels at 40 k-points. Near the edges the fit misses a point that is left out of it by about 8 meV, on average.", "The bands have a gap of 0.75 eV, against a gap of 0.32 eV in r²SCAN with spin–orbit coupling. HSE06 was made self-consistent on a thin k-mesh, which can widen a narrow gap by about 0.05 eV.", "Within 0.3 eV of their top, the valence bands have maxima at a point near k = (0.14, 0, −0.04) (one valley, in one spin–orbit branch), at a point near k = (0.01, 0.4, −0.5) (2 valleys, in one spin–orbit branch, 0.18 eV lower), at Γ (one valley, 0.21 eV lower) and at a point near k = (0, 0.42, 0.5) (2 valleys, in one spin–orbit branch, 0.27 eV lower). Here k is in the reciprocal axes of the conventional cell. Valleys with a barrier of under 15 meV between them count as one. Where the coupling parts the spins, a valley that is named for a point may lie beside it.", "The undoped crystal's own electrons and holes change the coefficient by 10 μV/K or more up to 10¹⁸ per cm³ at 900 K, and the second set's often at heavier doping and lower temperature too. Those values hang on the gap, and on giving electrons and holes the same relaxation time.", "The undoped values hang on the gap, and the coefficient above all on the assumption that electrons and holes have the same relaxation time. At 600 K they hold only for a perfect crystal, since a real one's defects can outnumber so few carriers. At 300 K the gap is too wide for the sums to give them.", "The highest power factor is sought among the dopings of 10¹⁷ to 10²¹ per cm³ that give the coefficient the carriers' own sign, and leave the Fermi level within 0.5 eV of the gap. At 300 K its coefficient is under 100 μV/K in size, so the carriers' own conduction of heat would leave a poor thermoelectric."]}, "run_times": {"this_property": ["r²SCAN single point, 2 runs (8 atoms): 6 s (48 k-points) and 11 s (200 k-points) on 4 vCPUs.", "r²SCAN single point with band energies, 3 runs (8 atoms, 120 k-points): from 11 s (bands at 10 k-points) to 35 s (bands at 179 k-points) on 4 vCPUs (Intel Xeon), summing to 69 s.", "r²SCAN+SOC single point with band energies, 8 runs (8 atoms, 96 k-points): from 16 s (bands at 12 k-points) to 36 s (bands at 93 k-points) on 16 vCPUs (AMD EPYC), summing to 3.8 min.", "Gaussian-process model of a hybrid's correction to the bands, 3 runs: 2 to 3 s each on 4 vCPUs (AMD EPYC), summing to 7 s.", "HSE06+SOC single point with band energies, 2 runs (8 atoms, 16 k-points, light settings): 2.4 min (bands at 18 k-points) and 2.5 min (bands at 15 k-points) on 16 vCPUs (AMD EPYC).", "BoltzTraP2, band interpolation and Boltzmann transport (8 atoms, 10 bands, 364 irreducible k-points): 20 s on 4 vCPUs (AMD EPYC).", "BoltzTraP2, band interpolation and search for valleys (8 atoms, 10 bands, 364 irreducible k-points): 15 s on 4 vCPUs (AMD EPYC).", "Together these used 2.5 vCPU-hours."]}}